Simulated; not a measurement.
{"formula": "Cs2Mg(H2P2O7)2·2H2O", "space_group": "P-1", "property": "Seebeck coefficient against doping and temperature", "of": {"carriers": "electrons"}, "method": {"name": "Boltzmann equation at a constant relaxation time, on HSE06's bands with spin–orbit coupling, as our own script fitted them to its levels and r²SCAN's", "program": "The DFT code and BoltzTraP2 26.3.1", "known_error": "In our only tests with gaps over 1 eV in r²SCAN, on three oxides and TiCoSb, whose gaps reach 2.2 eV, it fell short of all 14 measured coefficients, typically by a third."}, "notes": ["BoltzTraP2 interpolated the bands from 130 k-points that symmetry leaves distinct, and misses further points near the edges by about 1 meV.", "Each mass is that of one parabolic band with as many electrons and the same conductivity or Seebeck coefficient.", "The values without an axis are for grains of all orientations side by side. In so low a symmetry the axes are the conductivity's principal ones, which are found anew at each doping and temperature.", "While one sign of carrier conducts, the coefficient depends on how the relaxation time changes with energy, and not on its length. The second set of values has scattering in proportion to the density of states, which in doped crystals missed measurements by more, nearly always falling short, and sometimes had the wrong sign.", "The highest power factor is sought among the dopings of 10¹⁷ to 10²¹ per cm³ that give the coefficient the carriers' own sign, and leave the Fermi level within 0.5 eV of the gap.", "Doping only moves the Fermi level in the static crystal's bands, which is crude at 10²¹ per cm³. Phonon drag and polarons are left out, and whether the crystal can be so doped or so heated isn't calculated.", "The remaining notes are on the crystal's structure and ground state.", "The gap in r²SCAN is typically 20 to 30% too narrow, by our tests."], "caution": "Some of these results are doubtful; see the notes after them.", "structure": {"cell": {"a": 7.057, "b": 7.459, "c": 7.98, "alpha": 83.64, "beta": 68.87, "gamma": 87.53}, "sites": [["Cs", "2i", 0.4099, 0.795, 0.2207], ["Mg", "1a", 0, 0, 0], ["H", "2i", 0.1164, 0.1952, 0.6553], ["H", "2i", 0.1271, 0.3226, 0.7971], ["H", "2i", 0.2224, 0.471, 0.0489], ["H", "2i", 0.3995, 0.2498, 0.4041], ["P", "2i", 0.1277, 0.2457, 0.2612], ["P", "2i", 0.2732, 0.6958, 0.7532], ["O", "2i", 0.0797, 0.2054, 0.784], ["O", "2i", 0.1136, 0.7233, 0.6482], ["O", "2i", 0.1665, 0.1219, 0.1162], ["O", "2i", 0.1977, 0.1819, 0.4144], ["O", "2i", 0.2228, 0.4356, 0.1764], ["O", "2i", 0.2374, 0.5095, 0.854], ["O", "2i", 0.2557, 0.8487, 0.8651], ["O", "2i", 0.473, 0.7031, 0.5839]], "relaxed_in": "r²SCAN", "starting_structure": "a measured one from the Crystallography Open Database"}, "values": {"net_doping_per_cm3": [1e+18, 1e+19, 1e+20, 1e+21], "seebeck_coefficient_microvolt_per_K": {"300 K": [-403, -212, -68, null], "600 K": [-493, -297, -123, null], "900 K": [-546, -350, -166, null]}, "seebeck_coefficient_with_scattering_by_density_of_states_microvolt_per_K": {"300 K": [-354, -170, -44, null], "600 K": [-445, -251, -87, null], "900 K": [-497, -301, -124, null]}, "seebeck_coefficient_by_axis_microvolt_per_K": {"best conducting": {"300 K": [-403, -212, -68, null], "600 K": [-493, -297, -123, null], "900 K": [-546, -350, -166, null]}, "second": {"300 K": [-403, -213, -68, null], "600 K": [-493, -298, -123, null], "900 K": [-546, -349, -165, null]}, "third": {"300 K": [-402, -212, -68, null], "600 K": [-493, -297, -124, null], "900 K": [-547, -350, -166, null]}}, "conductivity_over_relaxation_time_1e18_per_ohm_m_s": {"300 K": [0.056, 0.56, 5.4, null], "600 K": [0.055, 0.55, 5.3, null], "900 K": [0.054, 0.53, 5.2, null]}, "conductivity_over_relaxation_time_by_axis_1e18_per_ohm_m_s": {"best conducting": {"300 K": [0.057, 0.57, 5.6, null], "600 K": [0.056, 0.56, 5.5, null], "900 K": [0.055, 0.55, 5.4, null]}, "second": {"300 K": [0.056, 0.56, 5.5, null], "600 K": [0.055, 0.55, 5.4, null], "900 K": [0.054, 0.54, 5.3, null]}, "third": {"300 K": [0.054, 0.54, 5.2, null], "600 K": [0.053, 0.53, 5.1, null], "900 K": [0.052, 0.52, 5.1, null]}}, "fermi_level_above_the_conduction_band_bottom_eV": {"300 K": [-0.06, 0.01, 0.15, null], "600 K": [-0.17, -0.04, 0.14, null], "900 K": [-0.3, -0.12, 0.11, null]}, "conductivity_mass_in_electron_masses": {"300 K": [0.5, 0.5, 0.52, null], "600 K": [0.51, 0.52, 0.53, null], "900 K": [0.53, 0.53, 0.54, null]}, "seebeck_mass_in_electron_masses": {"300 K": [0.49, 0.5, 0.5, null], "600 K": [0.5, 0.5, 0.5, null], "900 K": [0.5, 0.5, 0.51, null]}, "highest_power_factor_over_relaxation_time_1e10_W_per_m_K2_s": {"300 K": 2.9, "600 K": 8.1, "900 K": 15}, "doping_at_that_power_factor_per_cm3": {"300 K": 3e+19, "600 K": 9e+19, "900 K": 2e+20}, "seebeck_coefficient_at_that_power_factor_microvolt_per_K": {"300 K": -129, "600 K": -133, "900 K": -132}, "gap_of_these_bands_eV": 7.3}, "ground_state": {"method": "r²SCAN", "program": "dft", "energy_above_hull_meV_per_atom": 0, "magnetic_order": "none"}, "notes_on_the_results": {"notes": ["The bands are r²SCAN's, corrected by a fit to HSE06's own levels at 37 k-points. Near the edges the fit misses a point that is left out of it by about 2 meV, on average.", "The bands have a gap of 7.30 eV, against a gap of 6.15 eV in r²SCAN with spin–orbit coupling.", "Within 0.3 eV of their bottom, the conduction bands have minima at Γ (one valley).", "A null Seebeck coefficient at one doping is where the Fermi level would lie over 0.5 eV beyond the gap, which wasn't calculated."]}, "run_times": {"this_property": ["r²SCAN+SOC single point with band energies, 5 runs (31 atoms, 36 k-points): from 13 s (bands at 7 k-points) to 2.4 min (bands at 102 k-points) on 16 vCPUs, summing to 4.2 min.", "Gaussian-process model of a hybrid's correction to the bands, 3 runs: 1 to 2 s each on 4 vCPUs (AMD EPYC), summing to 5 s.", "HSE06+SOC single point with band energies, 3 runs (31 atoms, 12 k-points, light settings): from 69 s (bands at 9 k-points) to 2.6 min (bands at 12 k-points) on 32 vCPUs (Intel Xeon), summing to 5.4 min.", "BoltzTraP2, band interpolation and Boltzmann transport (31 atoms, 14 bands, 130 irreducible k-points): 6 s on 4 vCPUs (AMD EPYC).", "BoltzTraP2, band interpolation and search for valleys (31 atoms, 14 bands, 130 irreducible k-points): 4 s on 4 vCPUs (AMD EPYC).", "Together these used 4.0 vCPU-hours."]}}